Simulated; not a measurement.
{"film": "amorphous In–Ga oxide (In:Ga = 3:1)", "defect": "one added H", "method": "Plane-wave PAW DFT in VASP 6.6.1, with the potentials In_d, Ga_d_GW, Zn, O and H, at 450 eV, in a periodic amorphous cell of about 72 metal atoms, made self-consistent at the one k-point (¼, ¼, ¼). Each run begins with a rough one in PBEsol, which in a charged cell gives a BRMIX warning, as it starts from neutral atoms. Every run is a single point at a structure that r²SCAN relaxed in our DFT code, in a cell that a learned potential had quenched. A defect's structure is a minimum from a search about one site. It needn't be the lowest there, nor its charge the stable one. The cell has one defect for about 100 O, and a uniform background cancels any charge. Its O are matched to the perfect film's by the least movement, which also names any vacant site, and a distance from the defect is from the nearest of that site and its H. r²SCAN and LAK are meta-GGAs, and HSE06 is a screened hybrid. A quadrupole coupling, as NMR sees it, is C_Q = eQV_zz/h, where V_zz is the largest principal value in size of the electric field gradient at the nucleus, with the atoms at rest and no spin. η is that tensor's asymmetry, from 0 to 1, and near 1 the sign of C_Q means little. Q is 2.85783 for ²H, −25.58 for ¹⁷O, 772 for ¹¹⁵In, 107 for ⁷¹Ga and 122 for ⁶⁷Zn, in mb (Pyykkö, Mol. Phys. 116, 1328, 2018), the last good to 8%. The cores are frozen, so their polarisation is left out. The atoms described are any H, any hydroxyl's O, the nearest metal to any H on metal and, where electrons are trapped, the nearby metal or pair of metals whose spheres gain most s electrons in r²SCAN. Beside an H, those must also match the metals that hold the electrons in our DFT code. If that leaves no O or no metal, the most changed one is added, which is that within 4 Å whose 1s level the defect moves most, up or down. In, Ga and Zn count as bonded to O within 2.65, 2.35 and 2.5 Å, and to H within 2.45, 2.2 and 2.25, and H to O within 1.3.", "film's_making": "The film is modelled by 8 cubic, periodic and stoichiometric cells of 180 atoms, with no surface and no hydrogen of their own. A learned potential cooled each from a melt, at 10 K/ps from 1,900 to 700 K, at no pressure. r²SCAN relaxed the cells to zero pressure, though a cube keeps a shear stress of about 1 GPa, and aged them: it put a vacancy (neutral, and +2) or a proton at each O, or a hydride beside each metal atom, relaxed, undid that and relaxed again, and kept any form that was over 0.04 eV lower with no O–O or metal–metal bond. A wider search can still find lower ones. A sputtered or ALD film isn't made so, and its structure may differ.", "known_errors": "Against PySCF's r²SCAN with all electrons in 11 small molecules, the gradients at In, Ga and Zn were on average 10 to 12% too small with the usual potentials, and 2 to 4% with semicore ones, which free the next s and p shells. With either they were about 4% too small at O, and 3% too large at H. In four cells of amorphous InGaZnO₄, semicore potentials raised In's by 10%, Ga's by 9% and Zn's by 4%. No value here is corrected for that. In five defects' cells with the usual potentials, a cutoff of 600 eV or four k-points moved an element's in r²SCAN by under 1% on average. No larger cell was tried, and no second code has repeated a film.", "lab_check": "Against seven measured couplings of Zn, Ga and O in crystalline oxides and hydroxides, r²SCAN's median miss was 20%, which misses our bar of 15%, LAK's 20% and HSE06's 18%. r²SCAN's were 20 to 26% too small at three Ga, 43% at the one Zn, and up to 17% too large at three O. With semicore potentials, which we tried afterwards, its median miss was 18%. We found none at In or H, or in a film.", "series": "Quadrupole couplings: added H atoms in amorphous In–Ga oxide (In:Ga = 3:1)", "cell": {"name": "cell 6, site 151, from a later search", "atoms_with_no_defect": "In54 Ga18 O108", "side_Å": 13.28, "film's_density_g/cm³": 6.51}, "charge": "−1", "hydrogen_is": "H on metal", "atoms_within_4_Å_of_the_defect_or_described_below,_by_their_numbers_in_this_cell,_xyz_in_Å": "H 180: 0.00 0.00 0.00; In 30: -0.42 0.96 -1.39; In 33: 0.16 0.19 2.07; O 151: 1.99 -0.59 1.20; O 156: -0.59 -1.78 1.54; O 79: -2.62 0.10 -0.80; O 76: -1.83 1.12 1.91; In 16: -2.33 -1.66 0.33; O 80: 1.27 2.17 -1.57; Ga 58: 2.08 -2.11 0.26; O 148: 0.37 -0.32 -2.96; O 114: 0.52 2.28 2.08; O 160: -1.36 2.88 -0.43; O 120: -1.40 -2.69 -1.25; O 107: 2.26 -2.35 -1.57; In 19: 0.39 -2.45 -2.64; Ga 61: 2.37 2.81 -0.28; In 20: -3.16 1.98 0.33; O 108: -1.93 1.51 -2.91; O 152: 1.15 -3.74 0.43", "about_this_form": ["This form came from a search for H on metal, which usually isn't the lowest at this charge: in r²SCAN a hydroxyl beside a metal–metal bond is often lower.", "The film doesn't go back once this defect is undone, so its changes include a lasting rearrangement."], "nuclei": [{"nucleus": "²H of atom 180", "is": "an H on metal", "neighbours_(and_how_many_O_each_metal_has)": "In at 1.74 Å (5 O), In at 2.09 Å (5 O); nearest O at 2.40 and 2.43 Å", "C_Q_MHz": {"r²SCAN": 0.072, "LAK": 0.075, "HSE06": 0.073}, "η": {"r²SCAN": 0.13, "LAK": 0.13, "HSE06": 0.14}}, {"nucleus": "¹⁷O of atom 151", "is": "the most changed O within 4 Å", "neighbours_(and_how_many_O_each_metal_has)": "Ga at 1.79 Å (4 O), In at 2.09 Å (6 O), In at 2.17 Å (5 O)", "from_the_defect_Å": 2.4, "in_the_perfect_film": "Ga at 1.91 Å (6 O), In at 2.09 Å (6 O), In at 2.12 Å (6 O)", "moved_from_there_Å": 1.67, "in_the_perfect_film_in_r²SCAN": {"C_Q_MHz": 4.81, "η": 0.2}, "C_Q_MHz": {"r²SCAN": 5.19, "LAK": 4.74, "HSE06": 5.5}, "η": {"r²SCAN": 0.6, "LAK": 0.66, "HSE06": 0.56}}, {"nucleus": "¹¹⁵In of atom 30", "is": "the nearest metal to an H on metal", "neighbours": "O at 2.09, 2.18, 2.21, 2.34 and 2.43 Å; H at 1.74 Å; nearest metal Ga at 3.11 Å", "from_the_defect_Å": 1.74, "in_the_perfect_film": "O at 2.09, 2.09, 2.19, 2.29, 2.29 and 2.37 Å; nearest metal Ga at 3.11 Å", "moved_from_there_Å": 0.15, "in_the_perfect_film_in_r²SCAN": {"C_Q_MHz": 112, "η": 0.4}, "C_Q_MHz": {"r²SCAN": -239, "LAK": -238, "HSE06": -249}, "η": {"r²SCAN": 0.35, "LAK": 0.34, "HSE06": 0.35}}], "other_atoms_within_4_Å": {"columns": "the atom (and its neighbours), its distance from the defect in Å, C_Q in MHz in the perfect film in r²SCAN, the same here in r²SCAN, LAK and HSE06, and η here in r²SCAN", "rows": ["In 33 (5 O and 1 H, was 6 O) 2.09 193 192 190 203 0.89", "O 156 (In2Ga, was In2Ga2) 2.43 -2.13 4.35 4.14 4.50 0.57", "O 79 (In3Ga) 2.74 -1.37 2.91 2.66 3.08 0.58", "O 76 (In4) 2.87 -1.96 -1.68 -1.62 -1.75 0.93", "In 16 (5 O) 2.88 -268 296 294 308 0.87", "O 80 (In2Ga) 2.97 5.34 5.23 4.90 5.43 0.72", "Ga 58 (4 O, was 6 O) 2.98 12.7 -25.0 -25.1 -26.1 0.21", "O 148 (In2Ga) 3.00 4.88 4.89 4.54 5.13 0.59", "O 114 (In2Ga) 3.13 3.47 3.59 3.28 3.80 0.07", "O 160 (In4) 3.21 -2.30 -2.10 -2.00 -2.21 0.38", "O 120 (In4, was In3Ga) 3.28 -3.43 -2.48 -2.33 -2.63 0.51", "O 107 (In3Ga) 3.62 -2.55 2.72 2.48 2.87 0.64", "In 19 (6 O) 3.63 135 159 156 166 0.60", "Ga 61 (4 O) 3.69 -24.5 -20.7 -20.8 -21.9 0.42", "In 20 (6 O) 3.74 240 -241 -241 -253 0.74", "O 108 (In2Ga2) 3.80 -2.70 3.04 2.94 3.12 0.65", "O 152 (In2Ga, was In3Ga) 3.94 1.80 5.70 5.34 5.94 0.23"]}, "run_times": ["r²SCAN ground state, with core levels and field gradients, in VASP, 2 runs (180 to 181 atoms): 853 to 1,074 s each on 16 vCPUs (AMD EPYC).", "LAK ground state, with core levels and field gradients, in VASP (181 atoms): 898 s on 16 vCPUs (AMD EPYC).", "HSE06 ground state, with core levels and field gradients, in VASP (181 atoms): 3,143 s on 16 vCPUs (AMD EPYC)."]}